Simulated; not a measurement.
{"formula": "CuMg9O10", "space_group": "C2/m", "property": "dielectric response", "method": {"name": "r²SCAN finite displacements for the vibrations and the Born charges, by forces and Berry phases, and HSE06 perturbation theory for the electronic permittivity, at 0 K, in its magnetic order", "program": "dft", "known_error": "In our tests of this method on magnetic insulators in which HSE06 gave a value, most of them with a U, the electronic permittivity was typically 5% from the measured one (12 crystals, whose mean errors reached 10%), and the static one typically 7% (15, many measured at room temperature, whose mean errors reached 21%)."}, "notes": ["Perturbation theory here doesn't take r²SCAN with spin, so the electronic permittivity is HSE06's, on the same structure.", "The indices and the reflectance, at normal incidence, hold well below the gap and above the vibrations, and the polarisability is by Clausius and Mossotti's relation. A single permittivity is a mean over directions, and the single index and the reflectance follow from the mean electronic permittivity. The principal indices are listed lowest first, and the birefringence is their spread.", "Tensors have x along a and y in the plane of a and b, and a Born tensor is that of the atom at its site's listed position, with a row for each direction of the field. An element's sites are numbered in the structure's order.", "The listed frequencies are harmonic, at Γ and transverse, with each degenerate set given once, and a negative one is imaginary. Stability away from Γ wasn't calculated.", "The remaining notes are on the crystal's structure and ground state.", "r²SCAN can choose the wrong magnetic order, or give one to a crystal that really has none."], "caution": "Some of these results are doubtful; see the notes after them.", "values": {"static_permittivity": null, "electronic_permittivity": 3.19, "ionic_permittivity": null, "refractive_index": 1.78, "principal_refractive_indices": [1.774, 1.778, 1.803], "birefringence": 0.029, "reflectance_below_the_gap": 0.079, "electronic_polarisability_Å3_per_formula_unit": 18.7, "static_permittivity_tensor": null, "electronic_permittivity_tensor": [[3.25, 0, -0.02], [0, 3.16, 0], [-0.02, 0, 3.15]], "born_charges_e": [{"site": "Cu", "mean": 1.81, "tensor": [[1.91, 0, -0.05], [0, 1.97, 0], [-0.05, 0, 1.56]]}, {"site": "Mg1", "mean": 2.03, "tensor": [[1.96, 0, -0.02], [0, 1.98, 0], [-0.04, 0, 2.15]]}, {"site": "Mg2", "mean": 2.06, "tensor": [[2.0, 0, 0.04], [0, 2.01, 0], [0.04, 0, 2.18]]}, {"site": "Mg3", "mean": 2.03, "tensor": [[1.97, 0, -0.05], [0, 1.99, 0], [0.02, 0, 2.12]]}, {"site": "Mg4", "mean": 2.05, "tensor": [[2.35, 0, 0.22], [0, 1.99, 0], [0.09, 0, 1.79]]}, {"site": "Mg5", "mean": 1.95, "tensor": [[1.86, 0, -0.21], [0, 1.99, 0], [-0.14, 0, 2.01]]}, {"site": "O1", "mean": -2.01, "tensor": [[-1.92, 0, 0.05], [0, -2.0, 0], [0.07, 0, -2.11]]}, {"site": "O2", "mean": -1.95, "tensor": [[-2.47, 0, 0.07], [0, -1.74, 0], [0.17, 0, -1.65]]}, {"site": "O3", "mean": -2.03, "tensor": [[-2.1, 0, 0.05], [0, -2.0, 0], [-0.08, 0, -2.01]]}, {"site": "O4", "mean": -2.05, "tensor": [[-1.99, 0, 0.01], [0, -1.98, 0], [-0.03, 0, -2.17]]}, {"site": "O5", "mean": -1.97, "tensor": [[-1.64, 0, -0.14], [0, -2.24, 0], [-0.11, 0, -2.03]]}], "infrared_active_frequencies_cm-1": [137, 179, 205, 209, 259, 263, 266, 276, 285, 300, 309, 360, 369, 377, 380, 383, 384, 400, 407, 417, 421, 430, 438, 446, 471, 519, 550, 575, 602, 642], "permittivity_that_each_adds": null, "other_optical_frequencies_cm-1": [-164, 196, 221, 255, 272, 275, 277, 304, 305, 325, 353, 369, 375, 395, 405, 413, 420, 420, 429, 448, 461, 487, 558, 573, 581, 606, 663], "highest_polar_longitudinal_frequency_cm-1": 724}, "structure": {"cell": {"a": 12.827, "b": 2.993, "c": 9.899, "beta": 101.32}, "sites": [["Cu", "2a", 0, 0, 0], ["Mg", "2d", 0, 0.5, 0.5], ["Mg", "4i", 0.1009, 0, 0.3022], ["Mg", "4i", 0.1995, 0, 0.6004], ["Mg", "4i", 0.3023, 0, 0.898], ["Mg", "4i", 0.403, 0, 0.2004], ["O", "4i", 0.0498, 0, 0.6493], ["O", "4i", 0.1468, 0, 0.9523], ["O", "4i", 0.2517, 0, 0.2484], ["O", "4i", 0.3491, 0, 0.5487], ["O", "4i", 0.4468, 0, 0.8408]], "relaxed_in": "r²SCAN", "starting_structure": "a calculated one from the Materials Project"}, "ground_state": {"method": "r²SCAN", "program": "dft", "energy_above_hull_meV_per_atom": 29, "magnetic_order": "antiferromagnetic"}, "notes_on_the_results": {"notes": ["The static permittivity is too unsure to count as a result. A vibration at Γ is imaginary, at 164i cm⁻¹, so in r²SCAN the crystal would distort, unless zero-point motion or heat holds it. The ions' response holds only at a minimum. Moving the atoms along the vibration at 164i cm⁻¹ would lower the space group to P-1. As calculated, the static permittivity would be 11.0 along b, and from 9.72 to 10.8 in the plane of a and c, with a mean of 10.5.", "The lowest optical vibration's kinetic energy is 84% O and 16% Mg, and the highest one's 61% O and 39% Mg.", "By site, the lowest vibration's kinetic energy is 79% O5 and 12% Mg2.", "Where the gap without exact exchange is narrow or closed, as it is here, HSE06's electronic permittivity can be far off.", "The structure's symmetry forbids piezoelectricity.", "For comparison, the crystal was relaxed again and calculated wholly in PBEsol, with a U of 7 eV on Cu. Its volume there is 0.6% larger. That gives a mean electronic permittivity of 3.66 and no firm static one, with the lowest vibration at 191i cm⁻¹. That relaxation, and any run in PBEsol with phonons or Berry phases, count in this record's times, but not in its values.", "The remaining notes are on the crystal's structure and ground state.", "Without a U, the gap in r²SCAN of a compound with moments on an open d shell can be several times too narrow."]}, "run_times": {"this_property": ["r²SCAN finite-difference Γ-point phonons with their ground state (40 atoms, 108 k-points, spin-polarised): 2.6 h on 16 vCPUs (AMD EPYC).", "r²SCAN single point with Berry-phase polarisation, 41 runs (40 atoms, 156 k-points, spin-polarised): 4.8 to 14 min each on 16 vCPUs (AMD EPYC), summing to 6.2 h.", "HSE06 single point (40 atoms, 24 k-points, spin-polarised): 67 s on 16 vCPUs (AMD EPYC).", "HSE06 DFPT permittivity and Born charges with their ground state (40 atoms, 24 k-points, spin-polarised): 34 min on 32 vCPUs (AMD EPYC).", "PBEsol+U single point, 3 runs (40 atoms, spin-polarised): from 10 s (30 k-points) to 30 s (108 k-points) on 16 vCPUs (AMD EPYC), summing to 53 s.", "PBEsol+U search for the lowest filling of the orbitals (40 atoms, 10 k-points, spin-polarised, light settings): 99 s on 4 vCPUs (AMD EPYC).", "PBEsol+U relaxation (40 atoms, 30 k-points, spin-polarised, 5 steps): 20 s on 16 vCPUs (AMD EPYC).", "PBEsol+U single point with band energies, 2 runs (40 atoms, 108 k-points, spin-polarised): 35 s (bands at 65 k-points) and 56 s (bands at 50 k-points) on 16 vCPUs (AMD EPYC).", "PBEsol+U DFPT Γ-point phonons, permittivity and Born charges with their ground state (40 atoms, 72 k-points, 96-point k-mesh for the field's response in a reduced basis, spin-polarised): 1.9 h on 32 vCPUs (AMD EPYC).", "Together these used 221 vCPU-hours."]}}